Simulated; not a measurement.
{"formula": "Sc5CuAl4", "space_group": "P4/mmm", "property": "magnetic moments under pressure", "method": {"name": "r²SCAN, from cells of slightly less and more volume with the shape and atoms relaxed, at 0 K", "program": "dft", "known_error": "In our tests of r²SCAN on three strongly magnetic metals, the net moment's fall with pressure was within 12% of the measured one in two of them, but three times too small in YFe₂, and in 29 crystals whose d ln m/d ln V was 1 or more, another meta-GGA found no magnetic order in half, and typically differed by a factor of two in the rest."}, "caution": "The crystal's structure or ground state is in some doubt; see the notes after the results.", "structure": {"cell": {"a": 3.171, "c": 18.794}, "sites": [["Sc", "1a", 0, 0, 0], ["Sc", "2g", 0, 0, 0.2063], ["Sc", "2g", 0, 0, 0.4124], ["Cu", "1d", 0.5, 0.5, 0.5], ["Al", "2h", 0.5, 0.5, 0.1035], ["Al", "2h", 0.5, 0.5, 0.3103]], "relaxed_in": "r²SCAN", "starting_structure": "a calculated one from the Alexandria database"}, "values": {"log_moment_slope_with_log_volume": 4.9, "hydrostatic_bulk_modulus_GPa": 82.1}, "ground_state": {"method": "r²SCAN", "program": "dft", "energy_above_hull_meV_per_atom": 24, "magnetic_order": "ferrimagnetic", "kind_of_order_is_decided_in_this_method": false}, "notes_on_the_results": {"notes": ["With 2% less and more volume (steps of 0.02 in ln V), and the shape and atoms relaxed, in the same magnetic order, the pressure changes by +1.70 and −1.58 GPa, which is a bulk modulus of 82.1 GPa. Each 1% of volume changes a by 0.28% and c by 0.44%.", "The integral of the spin density's size, which is 0.09 μB per atom, changes by −10.87% when squeezed and by +8.73% when stretched, so d ln m/d ln V is 4.90. The net moment changes by +0.033 and −0.031 μB per formula unit.", "The remaining notes are on the crystal's structure and ground state.", "The magnetic order is undecided, since the lowest states are too close to rank with confidence. DFT often gives a metal weak moments that the real one lacks, so this one's may not be real."]}, "run_times": {"this_property": ["r²SCAN relaxation in a fixed cell, 7 runs (10 atoms, 484 k-points, spin-polarised): from 9 s (1 step) to 43 s (3 steps) on 16 vCPUs, summing to 2.9 min."]}}